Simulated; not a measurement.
{"formula": "C2H6CoO6", "space_group": "P2_1/c", "property": "band gap", "method": {"name": "HSE06, without phonons or spin–orbit coupling", "program": "dft", "known_error": "In our tests on 44 magnetic insulators of 3d metals, HSE06 missed the measured gap, mostly an edge of absorption, by 0.7 eV on average, and was usually too wide."}, "notes": ["Excitations within a partly filled d shell can absorb light far below this gap.", "Coordinates of k are in the reciprocal axes of the conventional cell.", "The remaining notes are on the crystal's structure and ground state.", "r²SCAN+U+rVV10 can choose the wrong magnetic order, or give one to a crystal that really has none."], "values": {"band_gap_eV": 4.71, "gap_type": "direct", "valence_top_at": "zone-boundary point k = (0.5, 0.5, −0.5)", "conduction_bottom_at": "zone-boundary point k = (0.5, 0.5, −0.5)", "least_direct_gap_eV": 4.71, "sizes_of_the_largest_moments_within_atomic_spheres_μB": {"Co": 2.65}}, "structure": {"cell": {"a": 8.612, "b": 7.022, "c": 9.19, "beta": 97.24}, "sites": [["Co", "2a", 0, 0, 0], ["Co", "2d", 0.5, 0, 0.5], ["H", "4e", 0.036, 0.1563, 0.2759], ["H", "4e", 0.1699, 0.0347, 0.616], ["H", "4e", 0.2029, 0.0956, 0.2351], ["H", "4e", 0.2628, 0.6134, 0.446], ["H", "4e", 0.2886, 0.1054, 0.9802], ["H", "4e", 0.4139, 0.7345, 0.7402], ["C", "4e", 0.1722, 0.6078, 0.0664], ["C", "4e", 0.472, 0.2066, 0.2149], ["O", "4e", 0.0608, 0.7187, 0.0821], ["O", "4e", 0.0941, 0.1195, 0.1944], ["O", "4e", 0.2201, 0.0146, 0.9216], ["O", "4e", 0.2868, 0.6504, 0.9991], ["O", "4e", 0.4056, 0.0922, 0.2919], ["O", "4e", 0.4141, 0.2415, 0.5882]], "relaxed_in": "r²SCAN+U+rVV10 (U = 2.3 eV on Co)", "starting_structure": "a measured one from the Crystallography Open Database"}, "ground_state": {"method": "r²SCAN+U+rVV10", "program": "dft", "energy_above_hull_meV_per_atom": 82, "band_gap_eV": 3.63, "magnetic_order": "antiferromagnetic"}, "notes_on_the_results": {"notes": ["The conduction bands are as low at the zone-boundary point k = (0, 0, 0.5), to within 0.01 eV."]}, "run_times": {"this_property": ["HSE06 single point with band energies (60 atoms, 12 k-points, bands at 6 k-points, spin-polarised): 2.8 min on 16 vCPUs (AMD EPYC)."]}}